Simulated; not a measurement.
{"formula": "Ti6GaSn", "space_group": "Pm-3", "property": "Bader charges", "method": {"name": "r²SCAN, with Bader's analysis of the density", "program": "our DFT code", "known_error": "In our tests on over 100 crystals, our DFT code's and VASP's mean charges of an element differed by 0.01 e in the median, and by about 0.3 e at most, in perchlorates, where our DFT code's match a calculation with all the electrons."}, "notes": ["A Bader charge is not an oxidation state: in a salt it's usually smaller, and in an alloy it also counts how the atoms share the space.", "Our own script averages the atoms' charges, and gives any maximum of the density on a bond between two like atoms of a non-metal or metalloid to those atoms.", "Electrons between the atoms, as in an electride, count as an atom's unless the density has a maximum there.", "The values leave out spin–orbit coupling.", "The remaining notes are on the crystal's structure and ground state.", "r²SCAN can give a metal moments that are too large, or that the real one lacks, and can choose the wrong order."], "caution": "The crystal's structure or ground state is in some doubt; see the notes after the results.", "values": {"mean_charges_e": {"Ti": 0.59, "Ga": -1.69, "Sn": -1.85}, "mean_basin_volumes_Å3": {"Ti": 14.5, "Ga": 24.1, "Sn": 28.4}}, "structure": {"cell": {"a": 5.19}, "sites": [["Ti", "6f", 0.2439, 0, 0.5], ["Ga", "1a", 0, 0, 0], ["Sn", "1b", 0.5, 0.5, 0.5]], "relaxed_in": "r²SCAN", "starting_structure": "a calculated one from the Open Quantum Materials Database"}, "ground_state": {"method": "r²SCAN", "program": "our DFT code", "energy_above_hull_meV_per_atom": 26, "magnetic_order": "ferromagnetic", "kind_of_order_is_decided_in_this_method": false}, "notes_on_the_results": {"notes": ["The remaining notes are on the crystal's structure and ground state.", "The magnetic order is undecided, since the lowest states are too close to rank with confidence."]}, "run_times": {"this_property": ["Our DFT code, r²SCAN single point with Bader charges, 2 runs (8 atoms, 864 k-points, spin-polarised): 63 to 83 s each on 4 vCPUs (Intel Xeon)."]}}